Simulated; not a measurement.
{"formula": "CmPdCuSi2", "space_group": "I-4m2", "property": "orbital make-up of the electronic states", "method": {"name": "r²SCAN, with Löwdin's projections of the states", "program": "our DFT code", "known_error": "In our tests on 61 crystals, our DFT code and VASP agreed within 0.05 eV on a centre and 1 point on a share nine times in ten, but another choice of orbitals often changes a share by 10 to 60% of itself, and typically moves a centre by 0.1 eV, or by 0.3 for an early metal's d and 0.7 for a metal's p."}, "notes": ["Our DFT code projects the states on free atoms' orbitals, made orthogonal by Löwdin's method, and our own script averages over energy, so counts and shares are approximate.", "A shell's centre is the mean energy of the middle 80% of its filled states, over all its element's atoms, and its marks are the means around their 10% and 90% points. Its count includes its share of the bonds, so a formally empty shell has one too.", "Energies are from the Fermi level, and states are counted down to −12 eV, or −17 for Cm 6d and Si 3p. A shell may have gaps between its marks, so its centre is a mean and needn't be a level. Weight in a distant band can pull a mark far out, and the centre too.", "In reality the 5f states of Cm are much changed by spin–orbit coupling and by correlation, which are left out, so their figures are only a rough guide.", "Densities of states are of both spins, and are converged to about 5%, except beside narrow peaks and in dips. Those at the Fermi level are averaged over about 0.1 eV, so beside a steep edge they take in its tail.", "The rest of the states lies in shells that aren't named, such as most elements' outer s, or in no orbital, as between the atoms. Most metals' empty p shells aren't projected on, so their neighbours' counts and shares take in part of that weight.", "The d shell of Cm is wide enough to take in part of the neighbours' states, so its weight in the filled states and at the Fermi level can be too high.", "The remaining notes are on the crystal's structure and ground state.", "Nearly all the compounds of Cm from which the hull is built are copies of like elements' compounds, so a missing competing phase is likelier than usual.", "r²SCAN can choose the wrong magnetic order in a metal."], "structure": {"cell": {"a": 4.076, "c": 10.038}, "sites": [["Cm", "2a", 0, 0, 0], ["Pd", "2c", 0, 0.5, 0.25], ["Cu", "2d", 0, 0.5, 0.75], ["Si", "4e", 0, 0, 0.3828]], "relaxed_in": "r²SCAN", "starting_structure": "a calculated one, made by putting other elements into a structure from the Materials Project or the Crystallography Open Database, with its cell estimated from like compounds, by learned potentials and a fit to DFT's volumes"}, "values": {"filled_shells": {"Cm 6d": {"electrons_per_atom": 2.4, "centre_eV": -3.05, "lower_mark_eV": -8.6, "upper_mark_eV": -0.5}, "Cm 5f": {"electrons_per_atom": 7.1, "centre_eV": -3.33, "lower_mark_eV": -3.8, "upper_mark_eV": -3.0}, "Pd 4d": {"electrons_per_atom": 9.2, "centre_eV": -3.97, "lower_mark_eV": -5.7, "upper_mark_eV": -1.8}, "Cu 3d": {"electrons_per_atom": 9.7, "centre_eV": -3.48, "lower_mark_eV": -4.6, "upper_mark_eV": -2.3}, "Si 3p": {"electrons_per_atom": 3.0, "centre_eV": -3.48, "lower_mark_eV": -6.6, "upper_mark_eV": -0.8}}, "states_at_the_fermi_level_per_eV_per_atom": 0.33, "mean_states_per_eV_per_atom_in_ranges_from_the_fermi_level": {"−1.5 to 0 eV": 0.57, "−0.3 to 0 eV": 0.33, "0 to 0.3 eV": 0.33, "0 to 1.5 eV": 0.31}, "shares_at_the_fermi_level_percent": {"Si 3p": 34, "Cm 6d": 27, "Pd 4d": 12, "Cu 3d": 7, "Cm 5f": 6, "the rest": 13}, "states_at_the_fermi_level_per_eV_per_atom_of_its_element": {"Cm 6d": 0.45, "Cm 5f": 0.1, "Pd 4d": 0.2, "Cu 3d": 0.12, "Si 3p": 0.28}}, "ground_state": {"method": "r²SCAN", "program": "our DFT code", "energy_above_hull_meV_per_atom": 0, "magnetic_order": "antiferromagnetic"}, "notes_on_the_results": {"notes": ["Within 1.5 eV of the Fermi level the density of states, per eV and atom and averaged over about 0.1 eV, is highest (0.77) at −0.95 eV. It stays above half of that from −2.28 to −0.33 eV, which reaches beyond those 1.5 eV. Within 1.5 eV of the Fermi level it is lowest (0.23) at +0.75 eV."]}, "run_times": {"this_property": ["Our DFT code, r²SCAN single point with density of states (10 atoms, 500 k-points, 2,601-point k-mesh for the density of states, spin-polarised): 3.1 min on 16 vCPUs (Intel Xeon)."]}}